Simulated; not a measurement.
{"material": "amorphous SiO₂/largely crystalline HfO₂ with an oxide layer of 75% Ta and 25% Zr", "family": "dipole layers between amorphous silica and largely crystalline hafnia", "design": {"dopant": "Zr", "codopant": "Ta", "share": 75}, "added_cations_1e14_per_cm2": {"Ta": 5.44, "Zr": 1.81}, "method": "Learned potentials made this structure. NEP89 quenched the two films, and PET-MAD relaxed them, and then, with every mass set to 25 u, melted the middle of the stack at 5000 K, held it at 3200 K for 4.5 ps, cooled it to 1400 K in 9 ps and then to 100 K, and relaxed it. r²SCAN at 500 eV (PAW, Γ point, dipole correction) then relaxed it for up to 12 steps, towards 0.12 eV/Å. Atoms tagged 0 stayed where the potentials put them, and those tagged 2 moved as one body. The undoped stacks' and crystalline oxides' values were calculated beforehand in the DFT code, with the same PAW files. A threshold shift is the vacuum step of a blank, which is the same stack with a layer of HfO₂, less this stack's.", "check_against_measurements": "This method missed its check: for six elements, differences between mean shifts were 0.32 V off, where 0.25 was allowed and predicting no change gives 0.44. That supports a large change's direction, and not its size. The other quantities are unchecked. No measured shift was compared for Zr.", "limits": "There is no silicon channel, gate metal or fixed charge, and the layer was put at the interface by hand. The potentials have no explicit long-range electrostatics. PET-MAD's energies favour large dipoles more than r²SCAN's do, so it probably exaggerates differences between layers. The slab's free faces can set its gap. The melt's height is fixed by an assumed volume for each oxide, which the added thickness mostly repeats.", "note": "This is one small glass. Its step scatters from glass to glass by 0.6 to 1.2 V, depending on the layer, so only the mean of many is a prediction. A state's shares are as the DFT code divides it among the atoms, and another division would give other shares.", "zero_of_the_shifts": "The blank only adds HfO₂ to HfO₂, which should shift nothing, yet its vacuum step lies 0.26 ± 0.05 V from that of the stack with no layer, for an unknown cause. So the zero of these shifts is unsure by about that much, and those from the blank were mostly more negative than the measured ones. This layer's mean shift is negative from the blank and positive from the stack with no layer, so the calculation doesn't show which way it moves a threshold.", "threshold_shift_of_all_cells_V": {"mean": -0.092, "standard_error": 0.071, "cells": 126, "mean_from_the_stack_with_no_layer": 0.18}, "r2SCAN": {"vacuum_step_hafnia_less_silica_eV": -2.378, "slab_gap_eV": 4.001, "highest_filled_state_shares": {"O": 0.95, "Si": 0.02, "Hf": 0.01, "Zr": 0.02, "Ta": 0.01}, "lowest_empty_state_shares": {"O": 0.35, "Si": 0.0, "Hf": 0.09, "Zr": 0.01, "Ta": 0.55}, "threshold_shift_V": 0.76, "largest_force_left_eV_per_angstrom": 0.274, "dopants": {"Ta": {"effective_coordination_number": 4.88, "oxygen_bond_angstrom": 1.933, "share_of_its_oxygens_on_Si": 0.22, "share_of_its_oxygens_on_Hf": 0.44}, "Zr": {"effective_coordination_number": 4.71, "oxygen_bond_angstrom": 2.048, "share_of_its_oxygens_on_Si": 0.18, "share_of_its_oxygens_on_Hf": 0.36}}, "Si_O_Si_bridges": 43, "oxygens_on_one_Si": 10, "O_O_bonds": 0}, "structure_from_the_learned_potentials": {"cell_angstrom": [10.5, 10.5, 29.0], "elements": "O O O O Si O Si O O O O O Si O O Si Si Si O Si Si O O O Si O Si O O Si O O O Si O O O O O Si Si O O Si O O O O O Si Si O O O O O O Si Si O Si O O O Si Si O O Si O O Si O O Hf Hf O O O O O O O O O Hf Hf O Hf O Hf Hf Hf Hf O O Hf O Hf O O O O O O O O Hf Hf O Hf Hf Hf O O O Hf O O O O O O Hf O Hf O O O O O O Hf Hf O O O Hf O O O O Hf Hf Zr O O Ta O O Ta O Ta O Ta O O O Zr O O O O O Ta O O O O O Ta", "tags": "101100001101111010111001000011101101111100010001011101000000111001010010112112121122211212111222212212111212222211222221211211111212212111122212111111111111111111111111111", "positions_angstrom": [[2.851, 8.145, 9.876], [8.443, 6.073, 7.653], [3.362, 2.996, 12.334], [5.128, 5.102, 12.173], [9.724, 2.888, 8.135], [2.887, 0.908, 7.839], [4.263, 3.494, 6.807], [10.034, 6.24, 5.644], [0.56, 9.151, 10.06], [8.917, 3.658, 14.323], [4.219, 4.968, 6.14], [8.981, 6.435, 10.368], [3.489, 1.788, 9.105], [5.093, 6.937, 10.274], [2.746, 5.387, 13.048], [7.697, 0.242, 5.664], [1.94, 2.736, 11.565], [8.454, 5.959, 6.02], [6.847, 1.943, 10.657], [1.923, 5.55, 11.64], [4.014, 4.316, 13.059], [3.634, 6.554, 8.002], [2.22, 6.694, 5.838], [0.867, 1.743, 12.255], [1.938, 1.7, 6.753], [7.77, 4.581, 5.43], [6.352, 8.117, 5.924], [4.83, 7.526, 5.78], [7.724, 4.258, 9.78], [6.073, 0.536, 10.572], [8.962, 2.921, 11.853], [3.028, 2.708, 6.051], [8.902, 8.794, 8.766], [8.771, 5.369, 9.13], [8.655, 2.882, 6.947], [9.132, 2.023, 9.375], [7.346, 5.499, 15.208], [1.107, 4.163, 11.477], [2.288, 2.121, 10.123], [8.175, 2.814, 10.443], [7.491, 9.409, 8.308], [9.236, 10.458, 5.221], [0.541, 7.594, 7.738], [1.676, 8.407, 10.946], [6.641, 9.567, 5.192], [3.904, 3.24, 8.399], [10.012, 4.357, 8.769], [6.685, 9.923, 9.591], [6.643, 8.289, 7.507], [3.653, 6.781, 9.574], [8.815, 5.255, 14.502], [2.184, 9.337, 12.128], [7.672, 0.173, 7.299], [1.139, 6.978, 11.589], [0.144, 10.117, 7.506], [0.609, 8.67, 5.337], [5.844, 3.1, 6.636], [0.024, 8.908, 8.586], [0.727, 7.261, 6.138], [7.322, 1.73, 5.112], [8.502, 6.96, 11.865], [9.065, 6.017, 13.077], [2.899, 5.566, 10.337], [1.306, 0.767, 5.581], [0.179, 10.134, 5.875], [5.345, 6.688, 11.876], [0.671, 2.4, 7.554], [6.911, 6.951, 12.011], [3.73, 6.478, 6.404], [7.495, 7.1, 5.378], [4.612, 0.95, 9.958], [7.357, 3.101, 6.019], [5.194, 5.744, 16.668], [10.172, 5.401, 20.289], [7.375, 7.174, 23.46], [3.786, 2.016, 18.188], [2.027, 6.294, 17.212], [8.522, 1.925, 23.887], [5.069, 1.858, 20.086], [8.849, 3.676, 22.074], [4.484, 7.66, 12.876], [5.181, 3.717, 18.192], [3.272, 5.421, 23.885], [0.875, 3.672, 21.882], [0.836, 8.924, 23.84], [0.82, 7.027, 19.78], [0.976, 0.067, 19.842], [8.524, 8.923, 23.888], [5.824, 3.895, 16.096], [6.123, 3.677, 21.875], [3.636, 5.303, 18.282], [8.785, 1.922, 17.748], [0.84, 3.764, 19.782], [7.375, 3.675, 23.461], [3.278, 8.928, 23.884], [6.082, 8.926, 23.829], [4.714, 8.927, 22.354], [4.963, 1.949, 16.362], [9.966, 8.925, 22.365], [3.277, 1.925, 23.884], [4.133, 10.495, 14.37], [3.594, 3.675, 22.067], [10.109, 1.46, 16.053], [2.652, 3.171, 19.323], [10.142, 8.915, 20.209], [3.598, 7.175, 22.074], [2.821, 0.433, 19.222], [4.714, 1.927, 22.354], [7.378, 0.174, 23.461], [0.833, 1.926, 23.842], [9.966, 1.926, 22.366], [2.128, 3.673, 23.464], [6.372, 0.231, 19.643], [0.052, 1.884, 20.243], [8.847, 7.178, 22.069], [6.078, 5.426, 23.832], [2.128, 7.175, 23.465], [6.124, 7.173, 21.873], [0.877, 7.178, 21.881], [7.35, 5.496, 19.566], [3.598, 0.178, 22.068], [10.42, 3.368, 17.952], [7.542, 3.035, 16.797], [2.132, 0.174, 23.466], [2.182, 8.617, 19.768], [6.242, 7.14, 19.673], [2.141, 5.56, 19.663], [10.04, 5.795, 15.516], [7.63, 2.139, 19.515], [0.83, 5.429, 23.833], [7.466, 8.885, 19.884], [8.52, 5.428, 23.884], [4.711, 5.424, 22.356], [6.409, 3.781, 19.81], [6.082, 1.928, 23.828], [4.94, 9.146, 20.17], [10.162, 8.874, 16.209], [6.431, 7.253, 16.006], [3.005, 3.848, 16.907], [8.85, 0.175, 22.075], [0.876, 0.174, 21.885], [6.125, 0.174, 21.875], [8.891, 8.922, 18.403], [9.962, 5.428, 22.36], [1.216, 3.132, 16.312], [4.886, 5.403, 20.178], [4.959, 0.045, 17.993], [0.694, 7.137, 16.234], [10.298, 0.056, 18.219], [5.071, 8.737, 16.119], [5.307, 0.142, 15.758], [8.804, 8.552, 12.19], [0.854, 10.447, 16.239], [2.291, 9.242, 17.144], [7.708, 9.727, 13.295], [6.866, 0.318, 14.84], [1.798, 7.611, 14.812], [7.341, 7.628, 17.699], [3.044, 8.867, 13.798], [4.741, 3.928, 14.428], [4.417, 7.333, 18.517], [9.067, 0.565, 13.495], [0.911, 3.094, 14.407], [6.349, 10.326, 12.064], [9.922, 2.277, 13.382], [7.356, 8.324, 14.498], [10.237, 7.328, 18.115], [1.516, 10.258, 14.597], [7.72, 0.112, 17.949], [2.127, 1.404, 16.898], [3.591, 9.094, 18.555]]}, "structure_after_r2SCAN": {"cell_angstrom": [10.5, 10.5, 29.0], "elements": "O O O O Si O Si O O O O O Si O O Si Si Si O Si Si O O O Si O Si O O Si O O O Si O O O O O Si Si O O Si O O O O O Si Si O O O O O O Si Si O Si O O O Si Si O O Si O O Si O O Hf Hf O O O O O O O O O Hf Hf O Hf O Hf Hf Hf Hf O O Hf O Hf O O O O O O O O Hf Hf O Hf Hf Hf O O O Hf O O O O O O Hf O Hf O O O O O O Hf Hf O O O Hf O O O O Hf Hf Zr O O Ta O O Ta O Ta O Ta O O O Zr O O O O O Ta O O O O O Ta", "tags": "101100001101111010111001000011101101111100010001011101000000111001010010112112121122211212111222212212111212222211222221211211111212212111122212111111111111111111111111111", "positions_angstrom": [[2.719, 8.188, 9.715], [8.443, 6.073, 7.653], [3.184, 3.042, 12.246], [4.996, 5.094, 11.999], [9.724, 2.888, 8.135], [2.887, 0.908, 7.839], [4.263, 3.494, 6.807], [10.034, 6.24, 5.644], [0.518, 9.253, 10.068], [8.73, 3.773, 14.282], [4.219, 4.968, 6.14], [8.992, 6.428, 10.305], [3.429, 1.811, 9.096], [4.957, 7.122, 10.349], [2.627, 5.475, 12.918], [7.697, 0.242, 5.664], [1.77, 2.786, 11.463], [8.454, 5.959, 6.02], [6.761, 1.959, 10.549], [1.792, 5.606, 11.517], [3.857, 4.373, 12.898], [3.634, 6.554, 8.002], [2.22, 6.694, 5.838], [0.678, 1.809, 12.149], [1.938, 1.7, 6.753], [7.77, 4.581, 5.43], [6.352, 8.117, 5.924], [4.83, 7.526, 5.78], [7.663, 4.278, 9.683], [5.986, 0.554, 10.496], [8.765, 3.027, 11.827], [3.028, 2.708, 6.051], [8.895, 8.792, 8.773], [8.763, 5.359, 9.091], [8.655, 2.882, 6.947], [9.111, 2.048, 9.384], [7.224, 5.69, 15.042], [0.978, 4.227, 11.315], [2.179, 2.144, 10.052], [8.08, 2.845, 10.373], [7.491, 9.409, 8.308], [9.236, 10.458, 5.221], [0.541, 7.594, 7.738], [1.644, 8.447, 10.88], [6.641, 9.567, 5.192], [3.904, 3.24, 8.399], [10.012, 4.357, 8.769], [6.632, 9.939, 9.549], [6.643, 8.289, 7.507], [3.586, 6.851, 9.546], [8.71, 5.373, 14.39], [2.368, 9.209, 12.07], [7.672, 0.173, 7.299], [1.021, 7.036, 11.472], [0.144, 10.117, 7.506], [0.609, 8.67, 5.337], [5.844, 3.1, 6.636], [0.024, 8.908, 8.586], [0.727, 7.261, 6.138], [7.322, 1.73, 5.112], [8.474, 6.982, 11.752], [9.087, 6.135, 13.009], [2.819, 5.624, 10.263], [1.306, 0.767, 5.581], [0.179, 10.134, 5.875], [5.319, 6.676, 11.868], [0.671, 2.4, 7.554], [6.902, 6.794, 11.924], [3.73, 6.478, 6.404], [7.495, 7.1, 5.378], [4.508, 0.95, 9.963], [7.357, 3.101, 6.019], [4.974, 5.954, 16.36], [9.922, 5.629, 19.853], [7.12, 7.392, 23.048], [3.564, 2.166, 17.865], [1.651, 6.943, 17.414], [8.268, 2.142, 23.476], [4.813, 2.066, 19.68], [8.594, 3.893, 21.663], [4.654, 7.586, 13.073], [4.829, 3.95, 17.833], [3.017, 5.638, 23.474], [0.62, 3.889, 21.47], [0.581, 9.141, 23.429], [0.582, 7.231, 19.28], [0.699, 0.28, 19.434], [8.269, 9.14, 23.476], [5.709, 4.137, 15.87], [5.868, 3.894, 21.464], [3.324, 5.558, 18.004], [8.606, 2.142, 17.659], [0.613, 4.011, 19.406], [7.12, 3.892, 23.05], [3.023, 9.145, 23.473], [5.827, 9.143, 23.418], [4.459, 9.144, 21.943], [4.78, 2.169, 16.111], [9.711, 9.142, 21.954], [3.022, 2.142, 23.472], [4.051, 10.804, 14.02], [3.339, 3.892, 21.655], [9.954, 1.713, 15.512], [2.413, 3.432, 18.832], [9.875, 9.156, 19.79], [3.344, 7.392, 21.663], [2.572, 0.67, 18.915], [4.459, 2.144, 21.943], [7.123, 0.39, 23.05], [0.578, 2.143, 23.431], [9.711, 2.143, 21.955], [1.873, 3.89, 23.053], [6.113, 0.425, 19.306], [-0.268, 2.097, 19.806], [8.592, 7.395, 21.658], [5.823, 5.643, 23.42], [1.873, 7.392, 23.054], [5.87, 7.39, 21.462], [0.622, 7.395, 21.469], [7.098, 5.701, 19.144], [3.343, 0.395, 21.656], [10.158, 3.582, 17.623], [7.331, 3.304, 16.8], [1.878, 0.391, 23.055], [1.896, 8.88, 19.48], [5.993, 7.34, 19.268], [1.909, 5.719, 19.487], [9.971, 5.861, 15.403], [7.406, 2.318, 19.327], [0.575, 5.646, 23.422], [7.207, 9.092, 19.575], [8.265, 5.645, 23.473], [4.456, 5.641, 21.945], [6.159, 3.995, 19.383], [5.827, 2.145, 23.417], [4.678, 9.366, 19.813], [10.06, 9.1, 15.747], [6.134, 7.444, 15.619], [2.492, 4.532, 16.472], [8.596, 0.392, 21.664], [0.621, 0.391, 21.474], [5.87, 0.391, 21.464], [8.564, 9.157, 18.073], [9.707, 5.645, 21.949], [0.931, 3.492, 15.943], [4.665, 5.61, 19.798], [4.706, 0.178, 17.638], [0.46, 7.408, 15.984], [10.031, 0.312, 17.776], [4.712, 8.919, 15.608], [5.148, 0.38, 15.461], [8.674, 8.594, 11.991], [0.712, 10.737, 15.836], [2.07, 9.592, 16.844], [7.658, 9.803, 13.106], [6.764, 0.446, 14.666], [1.798, 7.691, 14.747], [6.946, 7.935, 17.354], [3.175, 8.934, 13.807], [4.611, 4.03, 14.259], [4.163, 7.558, 18.18], [8.997, 0.585, 13.282], [0.762, 3.444, 14.034], [6.216, 10.351, 11.981], [9.768, 2.382, 13.313], [7.362, 8.448, 14.369], [9.774, 7.561, 17.733], [1.525, 10.38, 14.308], [7.442, 0.369, 17.664], [1.915, 1.753, 16.525], [3.303, 9.292, 18.263]]}, "run_times": ["melt and quench of 2 cells with the learned potential PET-MAD, 64 runs (171 atoms): 2,105 to 7,622 s each on 4 vCPUs (AMD EPYC, Intel Xeon).", "r²SCAN relaxation, 127 runs (171 atoms): 131 to 678 s each on 16 vCPUs (AMD EPYC, Intel Xeon).", "HSE06 single point, 4 runs (171 atoms): 549 to 724 s each on 16 vCPUs (AMD EPYC)."]}